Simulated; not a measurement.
{"formula": "Rb3AuGe4", "space_group": "Pmmn", "property": "point defect", "of": {"defect": "P on Ge's site", "site": ["Ge", "4f", 0.5543, 0.25, 0.5576]}, "method": {"name": "r²SCAN supercell at one k-point, searched from several starting structures in PBEsol, corrected for its size, and set against HSE06's band edges", "program": "VASP 6.6.1, with our DFT code for the band edges and the permittivity, and pydefect 0.10.1 for the correction"}, "notes": ["Charges from +1 to −1 were calculated, in a supercell of 64 atoms whose images lie 13.9 Å apart. There, at one mean-value k-point, away from Γ, VASP relaxed eleven defect structures with PBEsol, and then, with r²SCAN, the best at each charge that the defect held. A relaxation stops, often at its first step in the second functional, once it is predicted to gain under 4 meV more in the first or 8 meV in the second, and that gain is counted. One that runs out of steps may have up to 50 meV left. The size correction (after Kumagai and Oba) uses a static permittivity of 9.1 to 16.0 by axis. Of two sites it is on the one that is lowest at a charge of +1, by 0.03 eV in PBEsol. Its other charges were started only there, and on another site its levels may differ.", "Only the nearest neighbours are listed, so longer bonds may be left out.", "The remaining notes are on the crystal's structure and ground state.", "In an intermetallic compound, boride, carbide or silicide of a transition metal, the gap in r²SCAN can be too wide as well as too narrow."], "caution": "Some of these results are doubtful; see the notes after them.", "values": {"host_band_gap_eV": 1.32, "stable_charges": [1, 0], "further_charges_may_be_stable": true, "transition_levels": [{"charges": "+1/0", "above_valence_band_eV": null, "below_conduction_band_eV": null}], "formation_energy_with_fermi_level_at_valence_band_top_eV": {"+1": -0.23, "0": null}, "formation_energy_with_fermi_level_in_mid_gap_eV": 0.43, "growth_for_these_energies": {"favours_the_defect": "most", "chemical_potentials_from_elements_at_0_K_eV": {"P": -0.6, "Ge": -0.04}, "in_equilibrium_with": ["solid Rb₈Au₃Ge₄₃ (structure by analogy)", "solid Rb₃Au₃P₂ (structure by analogy)", "solid Rb₂GeP₂ from Alexandria"]}, "unpaired_electrons": {"+1": 0, "0": 1}}, "structure": {"origin_choice": 2, "cell": {"a": 6.943, "b": 12.505, "c": 6.136}, "sites": [["Rb", "2a", 0.25, 0.25, 0.0705], ["Rb", "4e", 0.25, 0.0149, 0.6661], ["Au", "2b", 0.25, 0.75, 0.8096], ["Ge", "4e", 0.25, 0.6404, 0.1724], ["Ge", "4f", 0.5543, 0.25, 0.5576]], "relaxed_in": "r²SCAN", "starting_structure": "a measured one from the Crystallography Open Database"}, "ground_state": {"method": "r²SCAN", "program": "our DFT code", "energy_above_hull_meV_per_atom": 0, "magnetic_order": "none"}, "notes_on_the_results": {"notes": ["Aligned by the mean electrostatic potential, HSE06's valence-band top lies 0.17 eV below r²SCAN's, and its conduction-band bottom 0.08 eV above r²SCAN's, whose gap is 1.07 eV with the supercell's settings. These values leave out spin–orbit coupling, which narrows the ground state's gap by 0.09 eV. Unless it is said below, a deep level stays put while those edges move, so its depth changes by that edge's shift.", "It isn't known whether the defect can turn negative.", "At a charge of +1, it has 3 Ge at 2.41 to 2.56 Å and 1 Au at 2.53 Å, where Ge had 3 Ge at 2.54 to 2.72 Å and 1 Au at 2.63 Å. At a charge of 0 the defect has the localised electron. 28% of its orbital is on one Ge, with 19% on one P and 13% on one Au nearby. The Ge's 2 bonds to Ge, of 2.56 Å, lengthen by 0.02 Å, its bond to P, of 2.56 Å, lengthens by 0.44 Å, and its bond to Au, of 2.66 Å, hardly changes. The Ge moves 0.25 Å relative to those neighbours. A bond breaks between one Ge and one P, which part from 2.56 to 3.00 Å.", "The following capture's numbers are only for information, and aren't settled, since the energy of one of its two charges isn't. At a charge of 0 the defect can capture a hole from the valence-band top, which frees 1.13 eV. The atoms then move, by 4.1 amu^½ Å in mass-weighted distance, and give 0.52 eV to phonons, so the emission peaks at 0.60 eV. Of that relaxation, 0.07 eV is the correction for the cell's size, mostly for the ions' polarisation beyond it. The motion and its forces are only those within the cell. By the forces that set off that motion, the phonons' mean energy is 22 meV, and so the Huang–Rhys factor is 24. That makes the band 0.25 eV wide at half its height in the cold, and 0.40 eV at 300 K. The two states' parabolas cross 0.17 eV up, which is the classical barrier to capture without light. Any error in HSE06's gap passes into these energies.", "At a charge of −1 the extra electrons spread widely from each of the search's usual starting structures that settled in PBEsol, whose conduction band lies too low. So four distorted starting structures were relaxed again at a k-point where that band lies 0.08 eV higher. The lowest structure that kept those electrons localised wasn't the best at that charge back at the usual k-point. A DX centre isn't ruled out.", "At a charge of 0 the electron is loosely trapped. In our tests such ones came out up to 1.1 eV deeper than in HSE06, so that charge's energy and levels aren't settled.", "These numbers aren't settled, and are only for information. With the Fermi level at the valence-band top, the formation energy came out at 0.90 eV at a charge of 0. A localised carrier's energy is from an orbital of the distorted cell without it, and moves with its band edge from r²SCAN to HSE06. Counted from the valence-band top, the runs put the level (+1/0) at 1.13 eV.", "With the Fermi level less than 0.23 eV above the valence-band top its energy is below zero, so it would form until it had pushed the Fermi level back."], "on_the_method": {"known_error": "Twenty donors' levels were 0.15 eV from measured ones on average, but the seven deeper than 0.1 eV were 0.4 off and the worst 1.4; formation energies were 0.5 eV off for Schottky and Frenkel pairs, nearly all in halides, and a like calculation of neutral oxygen vacancies was 0.8 eV off."}}, "run_times": {"this_property": ["Our DFT code, r²SCAN single point (16 atoms, 18 k-points): 15 s on 4 vCPUs (AMD EPYC).", "Our DFT code, HSE06 single point with band energies (16 atoms, 32 k-points, bands at 5 k-points): 3.3 min on 32 vCPUs (AMD EPYC).", "Our DFT code, r²SCAN single point with band energies (16 atoms, 75 k-points, bands at 4 k-points): 29 s on 4 vCPUs (AMD EPYC).", "Our DFT code, r²SCAN DFPT Γ-point phonons, permittivity and Born charges with their ground state (16 atoms, 48 k-points, 168-point k-mesh for the density and further k-points of its own for the field's response): 4.0 min on 16 vCPUs (AMD EPYC).", "pydefect, finite-size charge corrections, 20 runs: 2 to 3 s each on 4 vCPUs, summing to 44 s.", "Its runs, timed or not, include those on the perfect crystal, and any on an element, but not those behind its hull of competing phases."]}}